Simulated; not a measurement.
{"formula": "Y3Ag2Al7", "space_group": "R-3m", "property": "relaxed structure and formation energy", "method": {"name": "r²SCAN", "program": "dft", "known_error": "On alloys and other crystals with few anions or none in our tests, it missed measured formation enthalpies by 0.05 eV per atom and volumes by 1.5% on average."}, "notes": ["A learned potential took the relaxation's first steps, and DFT finished it. No distortion of lower symmetry was looked for, except any that an order of spins or orbitals brings, so the crystal may be unstable against one.", "The hull is built from a list of measured and predicted phases of these elements, in the same method. Most of those were relaxed by a learned potential and then loosely by DFT, which in a few left the potential's cell as it was.", "In our tests the cohesive energies of 22 transition metals missed by 0.4 eV per atom on average, and a compound carries its elements' errors in proportion.", "The states at the Fermi level are averaged over about 0.1 eV.", "A label such as Y1 counts that element's sites, in the structure's order.", "The formation energy is relative to hcp Y (ferromagnetic in r²SCAN, unlike the real metal; the moments lower it by about 40 meV per atom), fcc Ag and fcc Al.", "Our list of phases has no other structure of this formula, so none was compared."], "values": {"formation_energy_eV_per_atom": -0.5, "energy_above_hull_meV_per_atom": 0, "cohesive_energy_eV_per_atom": 4.1, "band_gap_eV": 0.0, "states_at_fermi_level_per_eV_per_atom": 0.35, "unenhanced_sommerfeld_coefficient_mJ_per_K2_per_mol_of_atoms": 0.82, "density_g_per_cm3": 4.8, "volume_Å3_per_atom": 19.35, "magnetic_order": "none", "dimensions_of_bonding": 3, "is_polar": false, "nearest_neighbours_Å": {"Ag–Al": 2.68, "Al–Al": 2.71, "Y–Al": 3.17, "Y–Ag": 3.2}, "neighbours": {"Y1": "6 Ag at 3.20 Å, 12 Al at 3.53 Å and 2 Y at 3.74 Å", "Y2": "12 Al (6 at 3.17, 3 at 3.23 and 3 at 3.26 Å) and 4 Y (3 at 3.44 and 1 at 3.74 Å)", "Ag": "6 Al (3 at 2.68 and 3 at 2.73 Å), 3 Y at 3.20 Å and 3 Ag at 3.20 Å", "Al1": "6 Al at 2.73 Å and 6 Y at 3.26 Å [icosahedron]", "Al2": "2 Ag at 2.68 and 2.73 Å, 5 Al (2 at 2.71, 1 at 2.73 and 2 at 2.83 Å) and 5 Y (2 at 3.17, 1 at 3.23 and 2 at 3.53 Å) [icosahedron]"}, "lowest_mixture_of_other_formulas": [{"formula": "YAl2", "space_group": "Fd-3m", "share_of_atoms": 0.5, "formation_energy_eV_per_atom": -0.581, "structure_is_from": "the Materials Project"}, {"formula": "YAg2Al3", "space_group": "P6/mmm", "share_of_atoms": 0.5, "formation_energy_eV_per_atom": -0.36, "structure_is_by_analogy": true}], "energy_above_that_mixture_meV_per_atom": -30}, "structure": {"cell": {"a": 5.536, "c": 26.248}, "sites": [["Y", "3a", 0, 0, 0], ["Y", "6c", 0, 0, 0.1423], ["Ag", "6c", 0, 0, 0.3356], ["Al", "3b", 0, 0, 0.5], ["Al", "18h", 0.1631, 0.8369, 0.2501]], "relaxed_in": "r²SCAN", "before_relaxation": {"source": "a calculated one from the Materials Cloud three-dimensional crystals database, as copied in the data set Massive Atomic Diversity", "space_group": "R-3m", "cell": {"a": 5.503, "c": 26.072}, "sites": [["Y", "3a", 0, 0, 0], ["Y", "6c", 0, 0, 0.1424], ["Ag", "6c", 0, 0, 0.3356], ["Al", "3b", 0, 0, 0.5], ["Al", "18h", 0.1629, 0.8371, 0.2501]]}}, "notes_on_the_results": {"notes": ["The relaxed crystal is itself among the listed phases, one built by analogy with a form of Gd₃Ag₂Al₇.", "No lower state came from starting with parallel or opposed spins."]}, "run_times": {"relaxation_and_ground_state": ["r²SCAN single point, 9 runs (12 atoms): from 3 s (200 k-points, light settings) to 39 s (196 k-points, spin-polarised, light settings) on 4 vCPUs, summing to 2.6 min.", "r²SCAN single point, 3 runs (24 atoms, spin-polarised, light settings): from 17 s (98 k-points) to 43 s (100 k-points) on 16 vCPUs, summing to 77 s.", "r²SCAN relaxation (12 atoms, 196 k-points, 5 steps): 14 s on 16 vCPUs (AMD EPYC).", "r²SCAN single point with band energies (12 atoms, 196 k-points, bands at 98 k-points): 7 s on 16 vCPUs (AMD EPYC).", "Together these used 36 vCPU-minutes."]}}